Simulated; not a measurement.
{"formula": "LiAcPuO6", "space_group": "P312", "property": "band gap", "method": {"name": "HSE06, without phonons or spin–orbit coupling, but for the values that name the coupling", "program": "dft", "known_error": "In our three tests on gaps that end in an empty f level, HSE06 without spin–orbit coupling lay 0 to 1.1 eV above the measured optical gap."}, "notes": ["The change that spin–orbit coupling makes to the gap is from HSE06 made self-consistent with it.", "The remaining notes are on the crystal's structure and ground state.", "The ground state's two gaps alone don't show whether spin–orbit coupling has inverted the bands."], "structure": {"cell": {"a": 5.34, "c": 5.359}, "sites": [["Li", "1a", 0, 0, 0], ["Ac", "1d", "1/3", "2/3", 0.5], ["Pu", "1e", "2/3", "1/3", 0], ["O", "6l", 0.3548, 0.0474, 0.2093]], "relaxed_in": "r²SCAN", "starting_structure": "a calculated one from the Alexandria database"}, "values": {"band_gap_eV": 2.13, "gap_type": "indirect", "valence_top_at": "Γ", "conduction_bottom_at": "A", "least_direct_gap_eV": 2.17, "least_direct_gap_at": "Γ", "band_gap_with_spin_orbit_eV": 1.76, "gap_type_with_spin_orbit": "indirect, but nearly direct", "least_direct_gap_with_spin_orbit_eV": 1.78}, "ground_state": {"method": "r²SCAN", "program": "dft", "energy_above_hull_meV_per_atom": 138, "band_gap_eV": 0.4, "band_gap_with_spin_orbit_eV": 0.16, "magnetic_order": "none"}, "run_times": {"this_property": ["HSE06 single point with band energies (9 atoms, 5×5×5 k-mesh, bands at 3 k-points): 3.0 min on 16 vCPUs (Intel Xeon).", "HSE06+SOC single point with band energies (9 atoms, 5×5×5 k-mesh, bands at 3 k-points): 43 min on 32 vCPUs (AMD EPYC).", "Together these used 24 vCPU-hours."]}}